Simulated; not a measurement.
{"formula": "Pd2AuAl3", "space_group": "P4/mmm", "property": "optical response and colour of a metal", "method": {"name": "r²SCAN", "program": "dft", "known_error": "In our tests on 21 metals, its reflectance near 633 nm missed the measured one by 4 percentage points in the median, but by 19 to 28 in copper, TiN and AuAl₂, and in an earlier test by 38 in VN."}, "notes": ["The spectrum is that of independent particles, without local fields or spin–orbit coupling. The free electrons' damping isn't calculated, but taken as 0.1 eV. The transitions between bands are smeared by 0.1 eV, and their lifetimes, which would smooth peaks and dips, are left out.", "A reflectance is a flat surface's at normal incidence, and the colour is that of its mirror reflection in daylight. They and ε are means over polarisations. The film is free-standing and has that mean ε, and the sunlight is AM1.5G. The sphere is far smaller than the wavelength, and a value for a range is a mean over photon energy. The dip is the lowest clear local minimum from 390 to 750 nm, and its place is only rough.", "The lowest plasmon is taken as the first energy at which ε₁ rises through zero with an ε₂ under 2, or under 5 if that zero is sharp. The strongest peak of energy loss can lie far higher. Over 8 eV ε₁ often grazes zero, so the plasmon can be many eV wide, and another zero could have counted. Its energy hasn't been tested against measurement."], "values": {"unscreened_plasma_energy_of_free_electrons_eV": 7.77, "least_unscreened_plasma_energy_over_polarisations_eV": 7.32, "polarisation_of_plasmon_and_onset": "none, as they are those of the mean ε", "lowest_plasmon_eV": 18.01, "interband_onset_eV": null, "reflectance_percent": {"450 nm": 56, "550 nm": 53, "633 nm": 51, "650 nm": 51}, "permittivity_at_633_nm": {"ε1": -2.1, "ε2": 14}, "dip_in_reflectance": {"wavelength_nm": 690, "reflectance_percent": 49}, "interband_ε2": {"0.5 eV": 31, "0.75 eV": 11, "1 eV": 5.4, "1.25 eV": 4.0, "1.5 eV": 4.4, "2 eV": 14, "3 eV": 11, "5 eV": 4.9}, "plasmonic_quality_−ε1/ε2_at_633_nm": 0.14, "colour_CIELAB": {"L*": 78, "a*": -1, "b*": -3, "C*": 3}, "sunlight_absorbed_by_an_opaque_piece_percent": 30, "daylight_through_a_10_nm_film_percent": 28, "width_of_hyperbolic_range_eV": 0.0, "absorption_of_a_small_sphere_in_water_um2_per_um3": {"400 to 700 nm": 19, "700 to 1350 nm": 6.4}, "mean_interband_ε2_from_800_to_2500_nm": 8.8}, "structure": {"cell": {"a": 3.094, "c": 9.263}, "sites": [["Pd", "2g", 0, 0, 0.3368], ["Au", "1a", 0, 0, 0], ["Al", "1d", 0.5, 0.5, 0.5], ["Al", "2h", 0.5, 0.5, 0.1792]], "relaxed_in": "r²SCAN", "starting_structure": "a calculated one from the Alexandria database"}, "ground_state": {"method": "r²SCAN", "program": "dft", "energy_above_hull_meV_per_atom": 59, "magnetic_order": "none"}, "notes_on_the_results": {"notes": ["The free electrons' plasma energy is 7.77 eV (8.0 across c and 7.3 along c). The mean ε₁ first rises through zero at 4.92 eV, but with an ε₂ of 4.9 that is too damped to count as a plasmon. With such a loss a zero counts only if its width is under a fifth of its energy, and this one's width is 3.89 eV. The lowest zero that is sharp, or has little loss, is the plasmon at 18.01 eV.", "Up to 8 eV, the mean ε₂ of the transitions between bands has a local peak of 15 at 2.4 eV. It is already over 1 at 0.3 eV, the lowest energy that is looked at, so no onset is given. A clear window, in which it stays under 1 just above the plasmon, is looked for only where the plasmon lies under 5 eV.", "Between 0.5 and 5 eV, a small sphere of it in water absorbs with its most prominent peak at 4.52 eV, where its cross-section for each volume is 80 μm² per μm³ and ε is −1.4 + 5.0i for the polarisation that absorbs most. The sphere's plasmon needs ε₁ near −3.5 and a small ε₂.", "From 5.12 eV to 5.45 eV, ε₁ is negative for one polarisation and positive for another, and that is the widest of several such stretches. But to count as hyperbolic it has to be larger in size than ε₂ in both, and no such range is 0.05 eV wide. Within that stretch it comes nearest at 5.20 eV, where ε is 0.65 + 4.8i across c and −0.10 + 5.7i along c."]}, "run_times": {"this_property": ["r²SCAN single point with independent-particle optics (6 atoms, 726 k-points, 363-point k-mesh for the optics, 71 bands, k·p interpolation between the k-points): 44 s on 4 vCPUs (AMD EPYC)."]}}